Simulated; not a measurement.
{"film": "amorphous In–Ga–Zn oxide (In:Ga:Zn = 2:1:2)", "defect": "an oxygen vacancy", "method": "Plane-wave PAW DFT in VASP 6.6.1, with the potentials In_d, Ga_d_GW, Zn, O and H, at 450 eV, in a periodic amorphous cell of about 72 metal atoms, made self-consistent at the one k-point (¼, ¼, ¼). Each run begins with a rough one in PBEsol, which in a charged cell gives a BRMIX warning, as it starts from neutral atoms. Every run is a single point at a structure that r²SCAN relaxed in our DFT code, in a cell that a learned potential had quenched. A defect's structure is a minimum from a search about one site. It needn't be the lowest there, nor its charge the stable one. The cell has one defect for about 100 O, and a uniform background cancels any charge. Its O are matched to the perfect film's by the least movement, which also names any vacant site, and a distance from the defect is from the nearest of that site and its H. r²SCAN and LAK are meta-GGAs, and HSE06 is a screened hybrid. A shift is a core electron's binding energy, as XPS sees it, less its element's mean in the perfect cell. An initial-state shift has no hole, and is that of the depth of r²SCAN's 1s level, for the metals too. A shift with the hole comes from the cost in total energy of taking an electron from one atom's O 1s, In 3d, Ga 2p or Zn 2p shell and out of the cell, while the valence electrons relax, without spin, and the atoms and the other core electrons are held. That cost less the 1s level's depth is set against its mean over eight O, or two atoms of that metal, drawn at random from the perfect cell, and the difference is added to the initial-state shift. A defect's cell is aligned with the perfect one on the levels of the half of the atoms that lie furthest from the defect. The atoms described are any hydroxyl's O, the nearest metal to any H on metal and, where electrons are trapped, the nearby metal or pair of metals whose spheres gain most s electrons in r²SCAN. Beside an H, those must also match the metals that hold the electrons in our DFT code. If that leaves no O or no metal, the most changed one is added, which is that within 4 Å whose 1s level the defect moves most, up or down. In, Ga and Zn count as bonded to O within 2.65, 2.35 and 2.5 Å, and to H within 2.45, 2.2 and 2.25, and H to O within 1.3.", "film's_making": "The film is modelled by 7 cubic, periodic and stoichiometric cells of 161 atoms, with no surface and no hydrogen of their own. A learned potential cooled each from a melt, at 10 K/ps from 1,900 to 700 K, at no pressure. 1 more of this film's cells was dropped for beginning to crystallise. r²SCAN relaxed the cells to zero pressure, though a cube keeps a shear stress of about 1 GPa, and aged them: it put a vacancy (neutral, and +2) or a proton at each O, or a hydride beside each metal atom, relaxed, undid that and relaxed again, and kept any form that was over 0.04 eV lower with no O–O or metal–metal bond. A wider search can still find lower ones. A sputtered or ALD film isn't made so, and its structure may differ.", "known_errors": "An initial-state shift can have the wrong sign beside a defect: in our first 450 or so defects, r²SCAN's hole added 0.4 to 1.0 eV at a hydroxyl, and took 0.3 to 1.0 eV from a metal with trapped electrons, 0.2 ± 0.1 from a hydride's metal and 0.1 ± 0.2 from an O beside a vacancy. Beside a charged defect that was alone, with no free carriers, the shifts would be roughly 0.2 eV higher for each positive charge and lower for each negative one, which can be 100% of them, and that isn't added. The few drawn atoms leave the zero of the shifts with a hole unsure by about 0.04 eV, or 8% of a shift of 0.5 eV. In five defects' cells, a cutoff of 600 eV or four k-points moved r²SCAN's shifts by at most 0.01 eV, or 2% of their mean size. Between gases, such shifts were within about 5% of those of PySCF with all electrons, though each metal had only two or three gases. No larger cell was tried, and no second code has repeated a film.", "lab_check": "Against hydroxyls' measured O 1s shifts in eight crystalline hydroxides and oxyhydroxides, r²SCAN's were 14% (0.16 eV) off on average, mostly too small, which passes our bar of 25%. LAK's and HSE06's were 12% off. In amorphous InGaZnO₄, ZnGa₂O₄ and ZnAl₂O₄, seven separations of O 1s from a metal's line, less the same in that metal's own oxide, were 92% (0.23 eV) off in r²SCAN, which misses that bar, though the sources themselves scatter by 0.1 to 0.3 eV. The shifts of metal–metal bonds in GaSe and InSe had the right sign and were 33% too small, but are too few for a test. No shift at a vacancy or a hydride was checked.", "series": "XPS shifts: oxygen vacancies in amorphous In–Ga–Zn oxide (In:Ga:Zn = 2:1:2)", "cell": {"name": "cell 4, site 146", "atoms_with_no_defect": "In28 Ga14 Zn28 O91", "side_Å": 12.72, "film's_density_g/cm³": 6.03}, "charge": "0", "metals_about_the_vacant_site_in_the_perfect_film": "InGaZn", "atoms_within_4_Å_of_the_defect_or_described_below,_by_their_numbers_in_this_cell,_xyz_in_Å": "the vacant site: 0.00 0.00 0.00; Ga 40: -0.06 1.42 -0.57; Zn 62: 1.07 -0.07 1.16; In 2: -2.05 -0.84 -0.22; O 157: -1.98 1.18 -0.95; O 118: 0.69 1.69 -2.25; O 139: 1.32 -1.94 1.71; O 99: -1.17 -2.73 -0.06; O 95: -0.12 2.97 0.46; O 84: 0.87 0.94 2.90; O 135: -2.20 1.36 2.11; Zn 65: 0.19 -3.07 -1.31; Zn 66: -0.57 -2.73 1.88; O 80: 3.13 0.66 1.15; O 122: -2.30 -1.21 -2.23; O 121: 2.28 -2.41 -1.14; In 27: -0.49 2.54 2.47; Zn 51: -3.02 2.05 0.54; Zn 45: 1.89 0.39 -3.15; Ga 34: 2.26 -3.09 0.57; O 88: -1.61 -1.78 3.13", "about_this_form": ["The perfect film here is a lower form of the cell, to which the search for this defect led, though the drawn atoms are the first form's."], "atoms": [{"line": "O 1s of atom 157", "is": "the most changed O within 4 Å", "neighbours_(and_how_many_O_each_metal_has)": "Ga at 1.97 Å (3 O), Zn at 2.01 Å (4 O), In at 2.15 Å (4 O), In at 2.32 Å (6 O)", "from_the_defect_Å": 2.5, "in_the_perfect_film": "Ga at 1.90 Å (4 O), Zn at 1.99 Å (4 O), In at 2.23 Å (6 O), In at 2.27 Å (5 O)", "moved_from_there_Å": 0.23, "initial-state_shift_in_r²SCAN_eV": 0.36, "of_which_the_change_from_the_perfect_film_eV": 0.27, "shift_with_the_hole_eV": {"r²SCAN": 0.13, "LAK": 0.11, "HSE06": 0.13}}, {"line": "Ga 2p of atom 40", "is": "a metal with a share of the trapped electrons", "neighbours": "O at 1.87, 1.87 and 1.97 Å; nearest metal Zn at 2.55 Å", "from_the_defect_Å": 1.53, "in_the_perfect_film": "O at 1.83, 1.83, 1.86 and 1.90 Å; nearest metal In at 3.02 Å", "moved_from_there_Å": 0.39, "s_electrons_gained_in_r²SCAN": 0.08, "initial-state_shift_in_r²SCAN_eV": 0.22, "of_which_the_change_from_the_perfect_film_eV": 0.33, "shift_with_the_hole_eV": {"r²SCAN": -0.38, "LAK": -0.42, "HSE06": -0.41}}, {"line": "Zn 2p of atom 62", "is": "a metal with a share of the trapped electrons", "neighbours": "O at 1.97, 2.02 and 2.19 Å; nearest metal Ga at 2.55 Å", "from_the_defect_Å": 1.58, "in_the_perfect_film": "O at 1.90, 1.93, 1.96 and 2.09 Å; nearest metal In at 3.09 Å", "moved_from_there_Å": 0.34, "s_electrons_gained_in_r²SCAN": 0.06, "initial-state_shift_in_r²SCAN_eV": 0.88, "of_which_the_change_from_the_perfect_film_eV": 0.89, "shift_with_the_hole_eV": {"r²SCAN": 0.26, "LAK": 0.24, "HSE06": 0.23}}], "other_atoms_within_4_Å": {"columns": "the atom (and its neighbours), its distance from the defect in Å, its initial-state shift in r²SCAN, and the change in that from the perfect film, in eV", "rows": ["In 2 (4 O, was 5 O) 2.22 0.29 0.48", "O 118 (InGaZn2) 2.90 0.13 -0.10", "O 139 (InGaZn2) 2.90 0.37 -0.01", "O 99 (In2Zn2) 2.97 0.56 0.23", "O 95 (InGaZn) 3.01 -0.15 -0.19", "O 84 (In2Zn2) 3.17 0.19 -0.14", "O 135 (InZn2) 3.34 -0.39 -0.04", "Zn 65 (4 O) 3.35 0.85 0.12", "Zn 66 (5 O, was 4 O) 3.36 0.19 -0.04", "O 80 (InGaZn2) 3.40 0.75 -0.11", "O 122 (In3) 3.43 -0.59 0.10", "O 121 (Ga2Zn2) 3.50 0.45 0.01", "In 27 (6 O) 3.58 -0.11 -0.08", "Zn 51 (4 O) 3.68 -0.16 0.03", "Zn 45 (4 O) 3.69 0.31 -0.02", "Ga 34 (4 O) 3.87 0.18 0.02", "O 88 (InZn2) 3.94 -0.40 0.00"]}, "initial-state_shifts_in_r²SCAN_of_the_cell's_90_O": {"mean_change_from_the_perfect_film_of_the_11_within_4_Å_eV": 0.0, "greatest_eV": {"here": 0.75, "at_the_same_sites_in_the_perfect_film": 0.86}, "number_over_+0.8_eV": {"here": 0, "at_the_same_sites_in_the_perfect_film": 1}}, "mean_seconds_for_one_hole_on_16_vCPUs,_with_the_last_two_starting_from_r²SCAN's_orbitals": {"the start in PBEsol": 240, "r²SCAN": 368, "LAK": 432, "HSE06": 2509}, "run_times": ["r²SCAN ground state, with core levels and field gradients, in VASP, 2 runs (160 to 161 atoms): 402 to 701 s each on 16 vCPUs (AMD EPYC).", "single points with a core hole in r²SCAN, then LAK, then HSE06, in VASP, 3 runs (160 atoms): 2,799 to 4,483 s each on 16 vCPUs (AMD EPYC, Intel Xeon).", "LAK ground state, with core levels and field gradients, in VASP (160 atoms): 691 s on 16 vCPUs (Intel Xeon).", "HSE06 ground state, with core levels and field gradients, in VASP (160 atoms): 3,028 s on 16 vCPUs (AMD EPYC)."]}